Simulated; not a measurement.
{"formula": "RaMn2P2", "space_group": "I4/mmm", "property": "refractive index and optical absorption", "method": {"name": "r²SCAN by independent particles, moved to HSE06's gap, without excitons, local fields, phonons or spin–orbit coupling", "program": "dft", "known_error": "We have no test on magnets, and in our tests on 54 other crystals with direct gaps over 1.2 eV, it missed the refractive index measured below the gap by 3% on average."}, "notes": ["In a magnet one shift for all transitions is crude, and those within an ion's own shell, which colour many such crystals, are missing.", "The onsets share the error of HSE06's gap. In our tests on 44 magnetic insulators of 3d metals, HSE06 missed the measured gap, mostly an edge of absorption, by 0.7 eV on average, and was usually too wide.", "Coordinates of k are in the reciprocal axes of the conventional cell.", "The remaining notes are on the crystal's structure and ground state.", "Nearly all the compounds of Ra from which the hull is built are copies of like elements' compounds, so a missing competing phase is likelier than usual.", "r²SCAN can choose the wrong magnetic order, or give one to a crystal that really has none."], "caution": "Some of these results are doubtful; see the notes after them.", "values": {"refractive_index_at_long_wavelengths": 3.22, "electronic_permittivity": 10.4, "refractive_index_at_589_nm": 3.72, "refractive_index_at_589_nm_by_polarisation": {"across c": 3.73, "along c": 3.7}, "birefringence_at_long_wavelengths": 0.191, "birefringence_at_589_nm": 0.03, "abbe_number": null, "onset_of_direct_absorption_at_1_per_μm_eV": 1.31, "onset_above_band_gap_eV": 0.19, "onset_of_direct_absorption_at_10_per_μm_eV": 1.99, "direct_absorption_at_589_nm_per_μm": 17, "efficiency_of_an_ideal_solar_cell_0.5_μm_thick_by_direct_absorption_percent": 27.1}, "structure": {"cell": {"a": 4.08, "c": 13.367}, "sites": [["Ra", "2a", 0, 0, 0], ["Mn", "4d", 0, 0.5, 0.25], ["P", "4e", 0, 0, 0.3513]], "relaxed_in": "r²SCAN", "starting_structure": "a guess, made by putting other elements into another crystal's structure, with its cell estimated from like compounds, by learned potentials and a fit to DFT's volumes"}, "ground_state": {"method": "r²SCAN", "program": "dft", "energy_above_hull_meV_per_atom": 0, "magnetic_order": "antiferromagnetic"}, "notes_on_the_results": {"notes": ["Every transition is moved up by 0.58 eV, which makes the least direct gap 1.31 eV, as in HSE06. The band gap in HSE06 is 1.13 eV, and without phonons nothing is absorbed between the two.", "The transition across r²SCAN's least direct gap, at a point near k = (0, 0, 0.67), is allowed: its Kane energy 2|p|²/m is 1.46 eV, as a mean over polarisations (2.2 across c and 0.00 along c). That is summed over the 2 transitions within about 0.03 eV of the lowest.", "Some polarisation reaches 1 per μm at 1.31 eV, and at 1.50 eV all of them do, a spread of 0.19 eV. By axis, it is first reached at 1.31 eV across c and 1.50 eV along c.", "Up to 8 eV, the mean ε₂, smoothed by 0.1 eV, has peaks of 12 at 2.9 eV, 8.3 at 5.2 eV and 8.4 at 6.2 eV.", "Light of 589 nm lies above the direct gap, so the index there is the real part of a complex one, which we haven't tested and which can change fast with the wavelength. The mean index rises by 0.0041 from 656 to 486 nm, for an Abbe number of 664.5, which doesn't count, since the crystal absorbs at or near those wavelengths.", "Sunlight (AM1.5G) offers 43.5 mA/cm² above the band gap of 1.13 eV, of which a film 500 nm thick on a mirror, with no reflection at its front, absorbs 35.5 by direct transitions. With only the radiative loss of a perfect absorber with that gap, a film's efficiency would be 27.1%.", "The remaining notes are on the crystal's structure and ground state.", "Without a U, the gap in r²SCAN of a compound with moments on an open d shell can be several times too narrow."]}, "run_times": {"this_property": ["HSE06 single point with band energies, 2 runs (5 atoms, 75 k-points, spin-polarised): 13 s (bands at 1 k-point) and 14 s (bands at 4 k-points) on 16 vCPUs (AMD EPYC).", "r²SCAN single point with independent-particle optics, 2 runs (5 atoms, 400 k-points, spin-polarised): 49 s (1 k-point for the optics, 23 empty bands) and 8.8 min (37 empty bands, k·p interpolation between the k-points) on 4 vCPUs (Intel Xeon).", "Together these used 46 vCPU-minutes."]}}